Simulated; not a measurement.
{"formula": "Ba2Cu2ZrS5", "space_group": "C2/m", "property": "Seebeck coefficient against doping and temperature", "of": {"carriers": "electrons"}, "method": {"name": "Boltzmann equation at a constant relaxation time, on r²SCAN's bands with spin–orbit coupling", "program": "Our DFT code and BoltzTraP2 26.3.1", "known_error": "In our tests on 18 doped crystals with gaps under 1 eV in r²SCAN, it missed 76 measured coefficients by 24 μV/K in the median, and nine in ten by under 100."}, "notes": ["BoltzTraP2 interpolated the bands from 190 k-points that symmetry leaves distinct, and misses further points near the edges by about 1 meV.", "The undoped values hang on the gap, and the coefficient above all on the assumption that electrons and holes have the same relaxation time. At 300 K they hold only for a perfect crystal, since a real one's defects can outnumber so few carriers.", "Each mass is that of one parabolic band with as many electrons and the same conductivity or Seebeck coefficient. Those are of the electrons alone, and count the undoped crystal's own among them.", "While one sign of carrier conducts, the coefficient depends on how the relaxation time changes with energy, and not on its length. The second set of values has scattering in proportion to the density of states, which in doped crystals missed measurements by more, nearly always falling short, and sometimes had the wrong sign.", "Doping only moves the Fermi level in the static crystal's bands, which is crude at 10²¹ per cm³. Phonon drag and polarons are left out, and whether the crystal can be so doped or so heated isn't calculated.", "The remaining notes are on the crystal's structure and ground state.", "r²SCAN puts Cu's and Ag's filled d levels too high, so such a compound's gap is typically 0.6 to 1.1 eV too narrow, and can close."], "caution": "Some of these results are doubtful; see the notes after them.", "values": {"net_doping_per_cm3": [1e+18, 1e+19, 1e+20, 1e+21], "seebeck_coefficient_microvolt_per_K": {"300 K": [-472, -280, -122, -35], "600 K": [-139, -330, -207, -60], "900 K": [-73, -131, -232, -79]}, "seebeck_coefficient_with_scattering_by_density_of_states_microvolt_per_K": {"300 K": [-401, -211, -56, -46], "600 K": [-135, -261, -132, -70], "900 K": [-112, -146, -180, -87]}, "seebeck_coefficient_by_axis_microvolt_per_K": {"best conducting": {"300 K": [-483, -291, -135, -40], "600 K": [-225, -362, -225, -68], "900 K": [-172, -216, -255, -86]}, "second": {"300 K": [-450, -257, -89, 34], "600 K": [-25, -260, -144, 34], "900 K": [133, 67, -136, 23]}, "third": {"300 K": [-459, -269, -105, 24], "600 K": [178, -179, -164, 17], "900 K": [181, 140, -117, 6]}}, "conductivity_over_relaxation_time_1e18_per_ohm_m_s": {"300 K": [0.044, 0.43, 3.8, 24], "600 K": [0.2, 0.4, 3.3, 23], "900 K": [1.0, 1.1, 3.0, 22]}, "conductivity_over_relaxation_time_by_axis_1e18_per_ohm_m_s": {"best conducting": {"300 K": [0.086, 0.86, 8.1, 67], "600 K": [0.39, 0.88, 7.6, 64], "900 K": [2.1, 2.4, 7.4, 61]}, "second": {"300 K": [0.038, 0.37, 2.7, 4.2], "600 K": [0.14, 0.26, 1.8, 3.9], "900 K": [0.68, 0.67, 1.3, 3.5]}, "third": {"300 K": [0.0079, 0.077, 0.63, 1.7], "600 K": [0.056, 0.069, 0.45, 1.4], "900 K": [0.27, 0.26, 0.38, 1.2]}}, "undoped_seebeck_coefficient_microvolt_per_K": {"300 K": -99, "600 K": -79, "900 K": -65}, "undoped_seebeck_coefficient_with_scattering_by_density_of_states_microvolt_per_K": {"300 K": -100, "600 K": -90, "900 K": -107}, "undoped_seebeck_coefficient_by_axis_microvolt_per_K": {"best conducting": {"300 K": -135, "600 K": -172, "900 K": -165}, "second": {"300 K": -180, "600 K": 40, "900 K": 140}, "third": {"300 K": 302, "600 K": 226, "900 K": 185}}, "undoped_conductivity_over_relaxation_time_1e18_per_ohm_m_s": {"300 K": 0.0027, "600 K": 0.19, "900 K": 1.0}, "undoped_conductivity_over_relaxation_time_by_axis_1e18_per_ohm_m_s": {"best conducting": {"300 K": 0.0051, "600 K": 0.37, "900 K": 2.1}, "second": {"300 K": 0.0021, "600 K": 0.14, "900 K": 0.69}, "third": {"300 K": 0.00089, "600 K": 0.059, "900 K": 0.28}}, "undoped_carriers_of_each_sign_per_cm3": {"300 K": 3.4e+16, "600 K": 3.1e+18, "900 K": 2.1e+19}, "fermi_level_above_the_conduction_band_bottom_eV": {"300 K": [-0.08, -0.01, 0.08, 0.26], "600 K": [-0.15, -0.09, 0.04, 0.26], "900 K": [-0.15, -0.13, -0.02, 0.26]}, "conductivity_mass_in_electron_masses": {"300 K": [0.64, 0.65, 0.74, 1.2], "600 K": [0.8, 0.8, 0.86, 1.2], "900 K": [0.95, 0.95, 0.98, 1.3]}, "seebeck_mass_in_electron_masses": {"300 K": [0.86, 0.87, 0.99, 1.2], "600 K": [1.0, 1.0, 1.1, 1.0], "900 K": [1.1, 1.1, 1.1, 0.92]}, "highest_power_factor_over_relaxation_time_1e10_W_per_m_K2_s": {"300 K": 6.1, "600 K": 16, "900 K": 23}, "doping_at_that_power_factor_per_cm3": {"300 K": 3e+20, "600 K": 3e+20, "900 K": 3e+20}, "seebeck_coefficient_at_that_power_factor_microvolt_per_K": {"300 K": -78, "600 K": -144, "900 K": -161}, "with_a_coefficient_of_at_least_100_microvolt_per_K": {"highest_power_factor_over_relaxation_time_1e10_W_per_m_K2_s": {"300 K": 5.9}, "doping_at_that_power_factor_per_cm3": {"300 K": 2e+20}, "seebeck_coefficient_at_that_power_factor_microvolt_per_K": {"300 K": -100}}, "gap_of_these_bands_eV": 0.33}, "structure": {"cell": {"a": 13.687, "b": 3.954, "c": 9.175, "beta": 116}, "sites": [["Ba", "4i", 0.1784, 0, 0.701], ["Cu", "4i", 0.4496, 0, 0.7099], ["Zr", "2a", 0, 0, 0], ["S", "2d", 0, 0.5, 0.5], ["S", "4i", 0.1423, 0, 0.2995], ["S", "4i", 0.3906, 0, 0.0547]], "relaxed_in": "r²SCAN", "starting_structure": "a calculated one, made by putting other elements into a structure from the Materials Project or the Crystallography Open Database and relaxing it with the learned potential PET-OMat"}, "ground_state": {"method": "r²SCAN", "program": "our DFT code", "energy_above_hull_meV_per_atom": 0, "magnetic_order": "none"}, "repeats": [{"of": "Boltzmann transport at a constant relaxation time", "report": ["It rests on VASP's bands in r²SCAN, with spin–orbit coupling. Only the bands were repeated. Any amount by which they were moved apart is set by the first code's gaps, and is unchecked. The interpolation, the sums and what is assumed of the scattering are the same for both codes.", "The bands then have a gap of 0.33 eV.", "At the same dopings, the Seebeck coefficients in μV/K are −472, −281, −123 and −35 at 300 K; −141, −332, −208 and −60 at 600 K; −73, −132, −233 and −79 at 900 K.", "Undoped, the coefficient is −100 at 300 K; −79 at 600 K; −66 at 900 K.", "The doped conductivities over the relaxation time, in 10¹⁸/(Ω m s), are 0.044, 0.43, 3.8 and 24 at 300 K; 0.19, 0.4, 3.3 and 23 at 600 K; 1.0, 1.1, 3.0 and 22 at 900 K."], "run_times": {"this_calculation": ["BoltzTraP2, band interpolation and Boltzmann transport (10 atoms, 6 bands, 190 irreducible k-points): 4 s on 4 vCPUs (AMD EPYC).", "BoltzTraP2, band interpolation and search for valleys (10 atoms, 6 bands, 190 irreducible k-points): 3 s on 4 vCPUs (AMD EPYC)."]}}], "notes_on_the_results": {"notes": ["The undoped crystal's own electrons and holes change the coefficient by 10 μV/K or more up to 10¹⁹ per cm³ at 600 K and up to 10²⁰ at 900 K, and the second set's often at heavier doping and lower temperature too. Those values hang on the gap, and on giving electrons and holes the same relaxation time. r²SCAN usually makes a gap too narrow. HSE06 gives these bands a gap of 0.95 eV.", "The bands have a gap of 0.33 eV, against a gap of 0.33 eV without spin–orbit coupling.", "Within 0.3 eV of their bottom, the conduction bands have minima at the zone-boundary point k = (1, 0, 0) (one valley). Here k is in the reciprocal axes of the conventional cell. Valleys with a barrier of under 15 meV between them count as one.", "The values without an axis are for grains of all orientations side by side. In so low a symmetry the axes are the conductivity's principal ones, which are found anew at each doping and temperature. It can conduct under 5% as well along the third as it does at best, so the coefficient there is of little use, and a few carriers of the other sign can set it.", "The highest power factor is sought among the dopings of 10¹⁷ to 10²¹ per cm³ that give the coefficient the carriers' own sign, and leave the Fermi level within 0.5 eV of the gap. At 300 K its coefficient is under 100 μV/K in size, so the carriers' own conduction of heat would leave a poor thermoelectric."]}, "run_times": {"this_property": ["Our DFT code, r²SCAN+SOC single point with band energies, 3 runs (10 atoms, 108 k-points): from 21 s (bands at 58 k-points) to 30 s (bands at 113 k-points) on 16 vCPUs (AMD EPYC), summing to 76 s.", "BoltzTraP2, band interpolation and Boltzmann transport (10 atoms, 6 bands, 190 irreducible k-points): 3 s on 4 vCPUs (AMD EPYC).", "BoltzTraP2, band interpolation and search for valleys (10 atoms, 6 bands, 190 irreducible k-points): 3 s on 4 vCPUs (AMD EPYC).", "Together these used 21 vCPU-minutes."]}}